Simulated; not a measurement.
{"formula": "LaZr4Zn5", "space_group": "P4/mmm", "property": "magnetic ordering temperature, exchange couplings and magnons", "method": {"name": "r²SCAN linear response, with a classical Monte Carlo", "program": "The DFT code and UppASD 6.0.2"}, "notes": ["The spins are turned slightly, with all the electrons free to relax, and the energy is mapped on E = −Σ J e·e over pairs of unit vectors, so a positive J favours parallel spins.", "The model leaves out anisotropy, which can hold a collinear order against a small gain.", "The Curie–Weiss temperature is much rougher than an ordering temperature, and can have the wrong sign where couplings compete.", "A coupling's neighbours are the number of such pairs that an atom of its first site has, on average."], "caution": "Some of these results are doubtful; see the notes after them.", "values": {"curie_temperature_K": null, "mean_field_temperature_K": null, "curie_weiss_temperature_K": 17, "model_keeps_the_order": false, "magnon_bandwidth_meV": null, "mean_spins_with_what_they_induce_μB": {"La": 0.17}, "chief_couplings": [{"pair": "La–La", "distance_Å": 3.38, "neighbours": 4, "J_meV": 1.76}, {"pair": "La–La", "distance_Å": 4.78, "neighbours": 4, "J_meV": -1.26}, {"pair": "La–La", "distance_Å": 6.76, "neighbours": 4, "J_meV": 0.45}, {"pair": "La–La", "distance_Å": 7.56, "neighbours": 8, "J_meV": -0.08}, {"pair": "La–La", "distance_Å": 12.18, "neighbours": 8, "J_meV": 0.09}, {"pair": "La–La", "distance_Å": 13.51, "neighbours": 4, "J_meV": -0.14}]}, "structure": {"cell": {"a": 3.379, "c": 17.258}, "sites": [["La", "1a", 0, 0, 0], ["Zr", "2g", 0, 0, 0.2154], ["Zr", "2g", 0, 0, 0.4053], ["Zn", "1d", 0.5, 0.5, 0.5], ["Zn", "2h", 0.5, 0.5, 0.1278], ["Zn", "2h", 0.5, 0.5, 0.3109]], "relaxed_in": "r²SCAN", "starting_structure": "a calculated one from the Alexandria database"}, "ground_state": {"method": "r²SCAN", "program": "dft", "energy_above_hull_meV_per_atom": 28, "magnetic_order": "ferromagnetic", "kind_of_order_is_decided_in_this_method": false}, "notes_on_the_results": {"notes": ["No d or f shell in it has a moment of over 0.25 μB, so the model takes the atoms with the largest moments for its spins. Such moments needn't act as rigid spins, so its temperatures may be far off.", "In this calculation it is a metal.", "All of one atom's couplings add up to: La +4.31 meV. The model fades them out between 12 and 24 Å, and each sum is of the faded ones, though the chief couplings are given whole.", "Cooled in UppASD, the model ends in a spiral or canted state, 1.5 meV per spin below this order. That gain is 41.4% of the cooled state's energy. In that state the La–La pairs at 3.38 Å that are parallel in this order have a mean cosine of +0.09, and the La–La pairs at 4.78 Å that are parallel in this order have a mean cosine of −0.81.", "In a classical Monte Carlo (UppASD) the cooled state orders at 14 K, against 28 K in mean field. Since that state isn't the collinear order that was calculated, neither of its temperatures is given as a value. Couplings from small turns may not hold so far from the calculated order, so they suggest only that turning some spins would lower it. In one direction its order has next to no stiffness, since its layers or chains are hardly coupled or since couplings cancel, and a lone layer or chain of such spins never quite orders. So the Monte Carlo's figure is only an estimate: the temperature at which the order spreads across the finite sample that was simulated, or across one of its layers. Whether and where the real crystal orders would depend on its anisotropy and on quantum fluctuations, which are left out.", "The response is on a k-mesh of 675 points, with a smearing of 0.1 eV.", "A metal's distant couplings converge slowly. In our test on 142 metals of up to 16 atoms, by the force theorem, a k-mesh 1.5 times as fine, with the couplings faded out by 36 Å, changed the mean-field temperature by a median 1%. It changed those stiffnesses and magnon speeds that we would give as values by a median 3%, and one in ten by over 14%, and it reversed the order's stability against small turns in 9 of the metals.", "The remaining notes are on the crystal's structure and ground state.", "The magnetic order is undecided, since the lowest states are too close to rank with confidence. DFT often gives a metal weak moments that the real one lacks, so this one's may not be real."]}, "run_times": {"this_property": ["r²SCAN single point (10 atoms, 72 k-points, spin-polarised, light settings): 9 s on 4 vCPUs (AMD EPYC).", "r²SCAN single point with exchange couplings (10 atoms, 675 k-points, spin-polarised): 16 min on 8 vCPUs (Intel Xeon).", "UppASD, classical Heisenberg Monte Carlo temperature scan with the model's ground state (1 spin and 149 couplings per cell, supercells of some thousands of spins): 3.8 min on 2 vCPUs (AMD EPYC).", "Together these used 2.3 vCPU-hours."]}}